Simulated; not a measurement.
{"formula": "Ag2CrF5", "space_group": "Immm", "property": "infrared spectrum", "method": {"name": "r²SCAN+U (U = 1 eV on Cr), from the harmonic vibrations at Γ and the Born charges, with those charges from Berry phases, and with the electronic permittivity in HSE06", "program": "dft", "known_error": "In our tests of r²SCAN on 200 measured infrared and Raman lines of 41 crystals, half of the frequencies were within 1.6% and nine in ten within 7%, soft ones worst, but no intensity was compared with a measurement; none of those tests was on a magnet."}, "notes": ["In our tests HSE06's electronic permittivity was 5% below the measured one in MnO, and 7 to 25% below PBEsol+U's in four oxides.", "By symmetry, the optical modes are 3Ag + B1g + 2B2g + 3B3g, seen in Raman spectra alone; 4B1u + 4B2u + 3B3u, seen in infrared spectra alone; and Au, seen in neither.", "Only a few kinds of bond are examined in naming a mode's motion, so it may also stretch others.", "The magnetic order has less symmetry than the atoms, and the modes are averaged over its domains, so any splitting that it causes is left out.", "The lines are at their harmonic, transverse frequencies. Stability away from Γ wasn't calculated. Intensities are areas, averaged over directions and for a mole of the formula as it's written. A relative one has the largest as 100, and is null where symmetry forbids the line. Brackets give the direction of the field that is absorbed. Only the main shares of the kinetic energy are given.", "The remaining notes are on the crystal's structure and ground state.", "In our tests on five chlorides and bromides, the gap in r²SCAN with a U was up to 1.5 eV too narrow. We have tested no fluoride, whose gap may be several eV too narrow.", "r²SCAN+U can choose the wrong magnetic order, or give one to a crystal that really has none."], "structure": {"cell": {"a": 3.854, "b": 5.616, "c": 10.031}, "sites": [["Ag", "4i", 0, 0, 0.3532], ["Cr", "2a", 0, 0, 0], ["F", "2b", 0, 0.5, 0.5], ["F", "8l", 0, 0.2393, 0.1342]], "relaxed_in": "r²SCAN+U (U = 1 eV on Cr)", "starting_structure": "a calculated one from the Alexandria database"}, "values": {"infrared_active_lines": 11, "strongest_line_cm-1": 503, "its_intensity_km_per_mol": 597, "total_intensity_km_per_mol": 2044, "highest_polar_longitudinal_frequency_cm-1": 624, "lines": [{"frequency_cm-1": 75, "symmetry": "B2g", "relative_intensity": null, "raman_active": true, "kinetic_energy": "Ag 91%"}, {"frequency_cm-1": 85, "symmetry": "B3g", "relative_intensity": null, "raman_active": true, "kinetic_energy": "Ag 54%, F 46%"}, {"frequency_cm-1": 93, "symmetry": "Ag", "relative_intensity": null, "raman_active": true, "kinetic_energy": "Ag 100%"}, {"frequency_cm-1": 97, "symmetry": "B1u (∥ c)", "relative_intensity": 12, "raman_active": false, "kinetic_energy": "F 44%, Ag 39%, Cr 17%"}, {"frequency_cm-1": 120, "symmetry": "B3g", "relative_intensity": null, "raman_active": true, "kinetic_energy": "F 54%, Ag 46%"}, {"frequency_cm-1": 122, "symmetry": "B2u (∥ b)", "relative_intensity": 15, "raman_active": false, "kinetic_energy": "F 47%, Ag 36%, Cr 17%"}, {"frequency_cm-1": 142, "symmetry": "B3u (∥ a)", "relative_intensity": 7, "raman_active": false, "kinetic_energy": "Ag 38%, Cr 37%, F 25%"}, {"frequency_cm-1": 178, "symmetry": "B1g", "relative_intensity": null, "raman_active": true, "kinetic_energy": "F 100%"}, {"frequency_cm-1": 184, "symmetry": "Au", "relative_intensity": null, "raman_active": false, "kinetic_energy": "F 100%"}, {"frequency_cm-1": 199, "symmetry": "B2u (∥ b)", "relative_intensity": 5, "raman_active": false, "kinetic_energy": "F 95%"}, {"frequency_cm-1": 211, "symmetry": "B1u (∥ c)", "relative_intensity": 4, "raman_active": false, "kinetic_energy": "F 98%"}, {"frequency_cm-1": 246, "symmetry": "B2g", "relative_intensity": null, "raman_active": true, "kinetic_energy": "F 91%"}, {"frequency_cm-1": 266, "symmetry": "B2u (∥ b)", "relative_intensity": 5, "raman_active": false, "kinetic_energy": "F 81%, Cr 19%"}, {"frequency_cm-1": 267, "symmetry": "Ag", "relative_intensity": null, "raman_active": true, "kinetic_energy": "F 100%"}, {"frequency_cm-1": 289, "symmetry": "B3u (∥ a)", "relative_intensity": 40, "raman_active": false, "kinetic_energy": "F 72%, Cr 25%"}, {"frequency_cm-1": 300, "symmetry": "B1u (∥ c)", "relative_intensity": 12, "raman_active": false, "kinetic_energy": "F 78%, Cr 22%"}, {"frequency_cm-1": 440, "symmetry": "B3g", "relative_intensity": null, "raman_active": true, "kinetic_energy": "F 100%", "motion": "stretches Cr–F"}, {"frequency_cm-1": 503, "symmetry": "B2u (∥ b)", "relative_intensity": 100, "raman_active": false, "kinetic_energy": "F 51%, Cr 49%", "motion": "stretches Cr–F"}, {"frequency_cm-1": 518, "symmetry": "Ag", "relative_intensity": null, "raman_active": true, "kinetic_energy": "F 100%", "motion": "stretches Cr–F"}, {"frequency_cm-1": 518, "symmetry": "B1u (∥ c)", "relative_intensity": 65, "raman_active": false, "kinetic_energy": "F 54%, Cr 46%", "motion": "stretches Cr–F"}, {"frequency_cm-1": 541, "symmetry": "B3u (∥ a)", "relative_intensity": 78, "raman_active": false, "kinetic_energy": "F 77%, Cr 23%", "motion": "stretches Cr–F"}]}, "ground_state": {"method": "r²SCAN+U", "program": "dft", "energy_above_hull_meV_per_atom": 0, "magnetic_order": "antiferromagnetic"}, "notes_on_the_results": {"notes": ["The Born charges, as means over directions and each element's atoms, are 1.40 for Ag, 3.29 for Cr and −1.22 for F. A line's dipole needn't follow from the mean Born charges, since their principal values run from −2.46 to −0.52 for F.", "The remaining notes are on the crystal's structure and ground state.", "The crystal's relaxation began in space group C2/c with 16 atoms in the primitive cell, and ended within 0.03 Å of the higher symmetry of space group Immm."]}, "run_times": {"this_property": ["r²SCAN+U finite-difference Γ-point phonons with their ground state (16 atoms, 72 k-points, spin-polarised): 5.1 min on 16 vCPUs (AMD EPYC).", "r²SCAN+U single point with Berry-phase polarisation, 25 runs (16 atoms, 100 k-points, spin-polarised): 7 to 42 s each on 16 vCPUs, summing to 7.9 min.", "HSE06 single point (16 atoms, 30 k-points, spin-polarised): 39 s on 16 vCPUs (Intel Xeon).", "HSE06 DFPT permittivity and Born charges with their ground state (16 atoms, 30 k-points, further k-points of its own for the field's response, spin-polarised): 11 min on 32 vCPUs (Intel Xeon).", "Together these used 9.3 vCPU-hours."]}}